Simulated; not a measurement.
{"formula": "La2AlCrO6", "space_group": "C2/m", "property": "magnetic ground state among collinear orders", "method": {"name": "r²SCAN+U (U = 1 eV on Cr)", "program": "dft", "known_error": "On oxides and halides with a U in our tests, it told rightly whether a magnet has a net moment or is an antiferromagnet in 158 of 184, missed measured ordered moments by 0.3 μB on average, and gave an order to 10 of 11 that really have none. Its competing phases and elements may have used one too. Put on one zero, their energies agreed within 0.13 meV per atom in nine of ten, but about one magnetic run in fifty ended in another state."}, "notes": ["The moments are spins alone, and a site's is that within a sphere whose radius is about 0.4 of its atom's shortest bond.", "In our tests on oxides, the gap in r²SCAN with a U missed measured ones by 0.5 eV on average, and was about as often too wide as too narrow."], "caution": "Some of these results are doubtful; see the notes after them.", "values": {"magnetic_order": "antiferromagnetic", "kind_of_order_is_decided_in_this_method": true, "net_moment_μB_per_formula_unit": 0.0, "site_moments_μB": {"Cr": [2.38, -2.38]}, "list_of_orders": [{"order": "the ground state's order (spins opposed in 3/5 of the Cr–Cr pairs at 5.43 Å and all at 5.47 Å)", "energy_meV_per_magnetic_atom": -5.3}, {"order": "spins opposed in 3/5 of the Cr–Cr pairs at 5.43 Å and none at 5.47 Å", "energy_meV_per_magnetic_atom": -3.8}, {"order": "spins opposed in 2/5 of the Cr–Cr pairs at 5.43 Å and all at 5.47 Å", "energy_meV_per_magnetic_atom": -3.4}, {"order": "spins opposed in 4/5 of the Cr–Cr pairs at 5.43 Å and none at 5.47 Å", "energy_meV_per_magnetic_atom": -3.3}, {"order": "parallel spins", "energy_meV_per_magnetic_atom": 0}]}, "structure": {"cell": {"a": 9.405, "b": 5.421, "c": 5.466, "beta": 125.47}, "sites": [["La", "4i", 0.2501, 0, 0.7532], ["Al", "2a", 0, 0, 0], ["Cr", "2d", 0, 0.5, 0.5], ["O", "4i", 0.2449, 0, 0.304], ["O", "8j", 0.0312, 0.2455, 0.7866]], "relaxed_in": "r²SCAN+U (U = 1 eV on Cr)", "starting_structure": "a calculated one from the Alexandria database"}, "ground_state": {"method": "r²SCAN+U", "program": "dft", "energy_above_hull_meV_per_atom": 5}, "notes_on_the_results": {"notes": ["By their coarse meshes of k-points, the list's energies can be several meV off.", "The crystal's relaxation began in space group P2_1/c with 20 atoms in the primitive cell, and ended within 0.03 Å of the higher symmetry of space group C2/m.", "Spins are opposed in 3/5 of the Cr–Cr pairs at 5.43 Å and in all at 5.47 Å. The spins form alternating (1 1 −1) layers, 3.8 Å apart.", "This is the lowest state found from nine collinear starts. The list's distances and energies, per Cr, are from rougher runs with fewer k-points, on the structure relaxed from parallel spins. With the two compared states relaxed and with the full k-points, this state lies 5.3 meV per Cr below parallel spins. The list leaves out further states, from −1.6 up.", "In its magnetic order, a distortion shifts atoms by up to 0.01 Å, which is averaged out in the structure that is given."]}}